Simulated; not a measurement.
{"formula": "GdScS3", "space_group": "Pnma", "property": "the gap in a hybrid made for molecules, with unscreened exchange at long range", "method": {"name": "a long-range corrected hybrid, starting from the crystal as relaxed in r²SCAN", "program": "dft", "settings": {"hybrid": "LC-wPBE"}, "run_in": "LC-ωPBE", "as_run": ["The DFT code calculated the crystal as relaxed in r²SCAN, with no atom moved and in its magnetic order, in LC-ωPBE, which has no exact exchange at short range and 100% at long range, on PBE."], "in_general": "CAM-B3LYP (Yanai et al., 2004) and LC-ωPBE (Vydrov and Scuseria, 2006) lack a crystal's screening. Spin–orbit coupling and zero-point motion are left out. Allowing for those, in our tests CAM-B3LYP's gaps were 1 to 3 eV too wide in semiconductors and main-group oxides, and LC-ωPBE's 4 to 5, reaching 5 and 7 with partly filled d shells. CAM-B3LYP was within about 1 eV in alkali halides and alkaline-earth fluorides. The DFT code gives the levels and the moments. Our own scripts find the band edges, taking levels between the k-mesh's points from a like hybrid of shorter range."}, "notes": ["The DFT code calculated the crystal as relaxed in r²SCAN, with no atom moved and in its magnetic order, in LC-ωPBE, which has no exact exchange at short range and 100% at long range, on PBE."], "structure": {"cell": {"a": 7.055, "b": 9.525, "c": 6.418}, "sites": [["Gd", "4c", 0.0993, 0.25, 0.4611], ["Sc", "4a", 0, 0, 0], ["S", "4c", 0.4549, 0.25, 0.6396], ["S", "8d", 0.1855, 0.5681, 0.6769]], "relaxed_in": "r²SCAN", "starting_structure": "a measured one from the Crystallography Open Database"}, "values": {"band_gap_by_LC-ωPBE_in_eV": 7.6}, "notes_on_the_results": {"notes": ["Band gap (LC-ωPBE): 7.60 eV, indirect, from Γ to the zone-boundary point k = (0.5, 0, 0.5). The least direct gap is 7.72 eV, at Γ. r²SCAN's own gap is 2.09 eV, and direct. Here k is in the reciprocal axes of the conventional cell.", "Moments in LC-ωPBE: Gd 6.96 (6.97 before) μB, with a net moment of 0.00 μB per formula unit."]}, "run_times": {"this_calculation": ["LC-ωPBE single point (20 atoms, 24 k-points, spin-polarised): 4.5 min on 16 vCPUs (AMD EPYC).", "The DFT code, double-range-separated hybrid single point with band energies (20 atoms, 24 k-points, bands at 5 k-points, spin-polarised): 11 min on 16 vCPUs (Intel Xeon).", "Together these used 4.1 vCPU-hours."]}}